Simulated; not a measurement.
{"series": "Core levels after a step on α-cristobalite SiO₂(101) with 4.9 single silanols per nm²: first ZrCl₄ binds at O–H and loses Cl as HCl; and in this step HY replaces the grafted group's Cl with Y, releasing HCl", "what_changes": "the molecule HY", "about": "These values are gathered from the members' own records, and the series may have further members that aren't given here. A pair of members is compared in the methods that have both. The methods disagree on it if two put it in opposite orders, each by more than any stated margin, and it's otherwise too close to tell if one is within that margin. Signs are counted likewise. A percentage is null where the mean size is within the margin. Agreement between methods doesn't show that they're right.", "quantities": [{"quantity": "Zr 3d5/2 binding energy from the clean face's vacuum level, in eV", "methods_and_checks": ["Plane-wave PAW DFT in VASP 6.6.1, as the difference of total energies with and without a core hole, corrected on a surface for the hole's periodic images. Each functional takes the same structure, which r²SCAN+rVV10 in our DFT code relaxed, mostly from a learned potential's proposal. Each element's binding energies are tied to one measured line, so the functionals' agreement on their size shows little, and it's their changes between members that test them. The runs have a frozen core, and on our test molecules r²SCAN's 2p shifts of Al, Si, P and S were on average 6 to 7% larger than all-electron PySCF's, by up to 0.6 eV, and some metals' were off by as large a share or more. A small shift whose initial- and final-state parts nearly cancel can be off by a larger one. A member with unlike atoms of an element gives the sort that its note names. Unless the quantity names an element, that atom can be of another element from one member to the next, as the one that binds comes first. Outside metals each face has its own zero, its vacuum level, so a change of binding energy between faces includes that of their potentials, and spectra wouldn't show it as it stands. Members can differ in their site and coverage, and their own records have the known errors."], "members": [{"member": "H₂O", "note": "3d5/2 of Zr in Cl2HOZr, bonded to O and 2 Cl, and to 2 O of the surface; its sort is unchecked against measurements", "r²SCAN": 187.94, "HSE06": 187.98, "PBEsol": 187.54}, {"member": "NH₃", "note": "3d5/2 of Zr in Cl2H2NZr, bonded to N and 2 Cl, and to 2 O of the surface; its sort is unchecked against measurements", "r²SCAN": 188.2, "HSE06": 188.22, "PBEsol": 187.81}], "agreement": {"margin": 0.1, "all methods": {"on_each_member's_sign": {"agree": 2, "disagree": 0}, "on_each_pair's_order": {"agree": 1, "disagree": 0}}, "HSE06 against r²SCAN": {"on_each_member's_sign": {"agree": 2, "disagree": 0}, "on_each_pair's_order": {"agree": 1, "disagree": 0}, "mean_difference": 0.03, "mean_absolute_difference_as_percent_of_the_mean_size": 0.0, "mean_absolute_difference_in_changes_between_members_as_percent_of_their_mean_size": 7.7}, "PBEsol against r²SCAN": {"on_each_member's_sign": {"agree": 2, "disagree": 0}, "on_each_pair's_order": {"agree": 1, "disagree": 0}, "mean_difference": -0.395, "mean_absolute_difference_as_percent_of_the_mean_size": 0.2, "mean_absolute_difference_in_changes_between_members_as_percent_of_their_mean_size": 3.8}}}, {"quantity": "Cl 2p3/2 binding energy from the clean face's vacuum level, in eV", "methods_and_checks": ["Plane-wave PAW DFT in VASP 6.6.1, as the difference of total energies with and without a core hole, corrected on a surface for the hole's periodic images. Each functional takes the same structure, which r²SCAN+rVV10 in our DFT code relaxed, mostly from a learned potential's proposal. Each element's binding energies are tied to one measured line, so the functionals' agreement on their size shows little, and it's their changes between members that test them. The runs have a frozen core, and on our test molecules r²SCAN's 2p shifts of Al, Si, P and S were on average 6 to 7% larger than all-electron PySCF's, by up to 0.6 eV, and some metals' were off by as large a share or more. A small shift whose initial- and final-state parts nearly cancel can be off by a larger one. A member with unlike atoms of an element gives the sort that its note names. Unless the quantity names an element, that atom can be of another element from one member to the next, as the one that binds comes first. Outside metals each face has its own zero, its vacuum level, so a change of binding energy between faces includes that of their potentials, and spectra wouldn't show it as it stands. Members can differ in their site and coverage, and their own records have the known errors."], "members": [{"member": "H₂O", "note": "2p3/2 of Cl in Cl2HOZr, bonded to Zr; its sort is unchecked against measurements", "r²SCAN": 204.17, "HSE06": 204.21, "PBEsol": 204.2}, {"member": "NH₃", "note": "2p3/2 of Cl in Cl2H2NZr, bonded to Zr; its sort is unchecked against measurements", "r²SCAN": 204.68, "HSE06": 204.71, "PBEsol": 204.72}], "agreement": {"margin": 0.1, "all methods": {"on_each_member's_sign": {"agree": 2, "disagree": 0}, "on_each_pair's_order": {"agree": 1, "disagree": 0}}, "HSE06 against r²SCAN": {"on_each_member's_sign": {"agree": 2, "disagree": 0}, "on_each_pair's_order": {"agree": 1, "disagree": 0}, "mean_difference": 0.035, "mean_absolute_difference_as_percent_of_the_mean_size": 0.0, "mean_absolute_difference_in_changes_between_members_as_percent_of_their_mean_size": 2.0}, "PBEsol against r²SCAN": {"on_each_member's_sign": {"agree": 2, "disagree": 0}, "on_each_pair's_order": {"agree": 1, "disagree": 0}, "mean_difference": 0.035, "mean_absolute_difference_as_percent_of_the_mean_size": 0.0, "mean_absolute_difference_in_changes_between_members_as_percent_of_their_mean_size": 2.0}}}, {"quantity": "shift from the substrate's own line, of a surface atom that the species has changed, in eV", "methods_and_checks": ["Plane-wave PAW DFT in VASP 6.6.1, as the difference of total energies with and without a core hole, corrected on a surface for the hole's periodic images. Each functional takes the same structure, which r²SCAN+rVV10 in our DFT code relaxed, mostly from a learned potential's proposal. Each element's binding energies are tied to one measured line, so the functionals' agreement on their size shows little, and it's their changes between members that test them. The runs have a frozen core, and on our test molecules r²SCAN's 2p shifts of Al, Si, P and S were on average 6 to 7% larger than all-electron PySCF's, by up to 0.6 eV, and some metals' were off by as large a share or more. A small shift whose initial- and final-state parts nearly cancel can be off by a larger one. A member with unlike atoms of an element gives the sort that its note names. Unless the quantity names an element, that atom can be of another element from one member to the next, as the one that binds comes first. Outside metals each face has its own zero, its vacuum level, so a change of binding energy between faces includes that of their potentials, and spectra wouldn't show it as it stands. Members can differ in their site and coverage, and their own records have the known errors."], "members": [{"member": "H₂O", "note": "1s of surface O bonded to Si, and to Zr of the species; its sort is unchecked against measurements", "r²SCAN": -1.01, "HSE06": -1.0, "PBEsol": -0.96}, {"member": "NH₃", "note": "1s of surface O bonded to Si, and to Zr of the species; its sort is unchecked against measurements", "r²SCAN": -0.86, "HSE06": -0.85, "PBEsol": -0.8}], "agreement": {"margin": 0.1, "all methods": {"on_each_member's_sign": {"agree": 2, "disagree": 0}, "on_each_pair's_order": {"agree": 1, "disagree": 0}}, "HSE06 against r²SCAN": {"on_each_member's_sign": {"agree": 2, "disagree": 0}, "on_each_pair's_order": {"agree": 1, "disagree": 0}, "mean_difference": 0.01, "mean_absolute_difference_as_percent_of_the_mean_size": 1.1, "mean_absolute_difference_in_changes_between_members_as_percent_of_their_mean_size": 0.0}, "PBEsol against r²SCAN": {"on_each_member's_sign": {"agree": 2, "disagree": 0}, "on_each_pair's_order": {"agree": 1, "disagree": 0}, "mean_difference": 0.055, "mean_absolute_difference_as_percent_of_the_mean_size": 5.9, "mean_absolute_difference_in_changes_between_members_as_percent_of_their_mean_size": 6.7}}}]}